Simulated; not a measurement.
{"formula": "Ni3PdSe6", "space_group": "R3", "property": "band gap", "method": {"name": "HSE06, without phonons or spin–orbit coupling", "program": "dft", "known_error": "In our tests HSE06 left no gap in two magnets that are measured to have one of about 1 eV or more."}, "notes": ["The calculation keeps the crystal's symmetry, so it could miss a gap that needs orbitals or charges to order, or atoms to pair.", "The remaining notes are on the crystal's structure and ground state.", "Without a U, r²SCAN can turn an insulating sulfide or selenide with moments into a metal, as r²SCAN did GaV₄S₈ in our tests, though most such metals had no gap in HSE06 either."], "caution": "Some of these results are doubtful; see the notes after them.", "structure": {"cell": {"a": 6.21, "c": 16.319}, "sites": [["Ni", "3a", 0, 0, 0], ["Ni", "3a", 0, 0, 0.1951], ["Ni", "3a", 0, 0, 0.5029], ["Pd", "3a", 0, 0, 0.6963], ["Se", "9b", 0.0036, 0.6899, 0.595], ["Se", "9b", 0.0143, 0.3068, 0.0996]], "relaxed_in": "r²SCAN", "starting_structure": "a calculated one from the Alexandria database"}, "values": {"band_gap_eV": 0.0, "sizes_of_the_largest_moments_within_atomic_spheres_μB": {"Ni": 1.19}}, "ground_state": {"method": "r²SCAN", "program": "dft", "energy_above_hull_meV_per_atom": 60, "band_gap_eV": 0.0, "magnetic_order": "antiferromagnetic"}, "notes_on_the_results": {"notes": ["The moments change markedly in HSE06: one on Ni is 1.08 μB, against 0.26 μB in r²SCAN.", "The remaining notes are on the crystal's structure and ground state.", "DFT often gives a metal weak moments that the real one lacks, so this one's may not be real.", "In its magnetic order, a distortion strains the crystal by up to 0.3%, which is averaged out in the structure that is given."]}, "run_times": {"this_property": ["HSE06 single point with band energies, 2 runs (20 atoms, 48 k-points, bands at 14 k-points, spin-polarised): 3.5 to 4.0 min each on 32 vCPUs.", "PBEsol+U single point, 6 runs (20 atoms, 8 k-points, spin-polarised): 20 to 25 s each on 4 vCPUs (Intel Xeon), summing to 2.2 min.", "PBEsol+U search for the lowest filling of the orbitals (20 atoms, 8 k-points, spin-polarised, light settings): 2.8 min on 4 vCPUs (Intel Xeon).", "Together these used 4.3 vCPU-hours."]}}